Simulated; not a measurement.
{"formula": "CuAlGeS4", "space_group": "I-4", "property": "electric field gradients and quadrupole couplings", "method": {"name": "r²SCAN", "program": "dft", "known_error": "In our tests on 74 crystals, 83 quadrupole couplings of various elements lay typically 10% from the measured ones, and within 25% four times in five, though small ones can be far off."}, "notes": ["The gradients are for atoms at rest. Vzz is the tensor's principal value of largest size. A coupling is the size of eQVzz/h, for the isotope's tabulated quadrupole moment Q (Stone, IAEA, INDC(NDS)-0833, 2021).", "The remaining notes are on the crystal's structure and ground state.", "r²SCAN puts Cu's and Ag's filled d levels too high, so such a compound's gap is typically 0.6 to 1.1 eV too narrow, and can close."], "values": {"sites": {"Cu": {"Vzz_1e21_V_per_m2": 0.86, "asymmetry": 0.0, "Vzz_axis": "along c", "isotope": "63Cu", "quadrupole_coupling_size_MHz": 4.55, "highest_NQR_line_MHz": 2.28}, "Al": {"Vzz_1e21_V_per_m2": 0.085, "asymmetry": 0.0, "isotope": "27Al", "quadrupole_coupling_size_MHz": 0.303, "highest_NQR_line_MHz": 0.091}, "Ge": {"Vzz_1e21_V_per_m2": -0.37, "asymmetry": 0.0, "isotope": "73Ge", "quadrupole_coupling_size_MHz": 1.76, "highest_NQR_line_MHz": 0.294}, "S": {"Vzz_1e21_V_per_m2": 13.1, "asymmetry": 0.76, "isotope": "33S", "quadrupole_coupling_size_MHz": 22.0, "highest_NQR_line_MHz": 12.0}}}, "structure": {"cell": {"a": 5.338, "c": 10.031}, "sites": [["Cu", "2a", 0, 0, 0], ["Al", "2b", 0, 0, 0.5], ["Ge", "2c", 0, 0.5, 0.25], ["S", "8g", 0.2452, 0.2498, 0.3719]], "relaxed_in": "r²SCAN", "starting_structure": "a calculated one, made by putting other elements into a structure from the Materials Project or the Crystallography Open Database and relaxing it with the learned potential PET-OMat"}, "ground_state": {"method": "r²SCAN", "program": "dft", "energy_above_hull_meV_per_atom": 0, "magnetic_order": "none"}, "notes_on_the_results": {"notes": ["By Löwdin's projections, Cu's d orbitals hold 9.80 electrons, and dxy + dx²−y² − (dxz + dyz)/2 − dz² is −0.01, with z along the axis of Vzz. These counts move charge from anions to cations, so they compare only between sites with like neighbours, and to about 0.03 electron. A positive imbalance makes Vzz more positive, but uneven p orbitals, which aren't counted, often outweigh it."]}, "run_times": {"this_property": ["r²SCAN single point with electric field gradients (7 atoms, 245 k-points): 8 s on 4 vCPUs (AMD EPYC).", "r²SCAN single point (7 atoms, 245 k-points): 6 s on 4 vCPUs (AMD EPYC).", "Together these used 56 vCPU-seconds."]}}